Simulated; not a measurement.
{"formula": "CaCuZnSn2", "space_group": "I-4m2", "property": "optical response and colour of a metal", "method": {"name": "r²SCAN", "program": "dft", "known_error": "In our tests on 21 metals, its reflectance near 633 nm missed the measured one by 4 percentage points in the median, but by 19 to 28 in copper, TiN and AuAl₂, and in an earlier test by 38 in VN."}, "notes": ["The spectrum is that of independent particles, without local fields or spin–orbit coupling. The free electrons' damping isn't calculated, but taken as 0.1 eV. The transitions between bands are smeared by 0.1 eV, and their lifetimes, which would smooth peaks and dips, are left out.", "A reflectance is a flat surface's at normal incidence, and the colour is that of its mirror reflection in daylight. They and ε are means over polarisations. The film is free-standing and has that mean ε, and the sunlight is AM1.5G. The sphere is far smaller than the wavelength, and a value for a range is a mean over photon energy. The dip is the lowest clear local minimum from 390 to 750 nm, and its place is only rough.", "r²SCAN puts the filled d bands of Cu too high, so any transitions from them begin too low, in a true metal by some tenths of an eV.", "The lowest plasmon is taken as the first energy at which ε₁ rises through zero with an ε₂ under 2, or under 5 if that zero is sharp. The strongest peak of energy loss can lie far higher. Over 8 eV ε₁ often grazes zero, so the plasmon can be many eV wide, and another zero could have counted. Its energy hasn't been tested against measurement."], "structure": {"cell": {"a": 4.386, "c": 11.561}, "sites": [["Ca", "2a", 0, 0, 0], ["Cu", "2c", 0, 0.5, 0.25], ["Zn", "2d", 0, 0.5, 0.75], ["Sn", "4e", 0, 0, 0.3784]], "relaxed_in": "r²SCAN", "starting_structure": "a calculated one from the Alexandria database"}, "values": {"unscreened_plasma_energy_of_free_electrons_eV": 4.65, "least_unscreened_plasma_energy_over_polarisations_eV": 3.7, "polarisation_of_plasmon_and_onset": "across c", "lowest_plasmon_eV": 13.05, "interband_onset_eV": null, "reflectance_percent": {"450 nm": 56, "550 nm": 48, "633 nm": 47, "650 nm": 46}, "permittivity_at_633_nm": {"ε1": 3.7, "ε2": 17}, "dip_in_reflectance": {"wavelength_nm": 690, "reflectance_percent": 44}, "interband_ε2": {"0.5 eV": 9.2, "0.75 eV": 12, "1 eV": 13, "1.25 eV": 23, "1.5 eV": 25, "2 eV": 17, "3 eV": 18, "5 eV": 6.4}, "colour_CIELAB": {"L*": 76, "a*": -1, "b*": -7, "C*": 7}, "sunlight_absorbed_by_an_opaque_piece_percent": 46, "daylight_through_a_10_nm_film_percent": 25, "width_of_hyperbolic_range_eV": 0.31, "absorption_of_a_small_sphere_in_water_um2_per_um3": {"400 to 700 nm": 11, "700 to 1350 nm": 7.7}, "mean_interband_ε2_from_800_to_2500_nm": 16}, "ground_state": {"method": "r²SCAN", "program": "dft", "energy_above_hull_meV_per_atom": 69, "magnetic_order": "none"}, "notes_on_the_results": {"notes": ["The free electrons' plasma energy is 4.65 eV (5.1 across c and 3.7 along c). The plasmon is given for light polarised across c, where the crystal conducts best. That polarisation's ε₁ first rises through zero at 1.23 eV, but with an ε₂ of 11 that is too damped to count as a plasmon. The lowest zero that is sharp, or has little loss, is the plasmon at 13.05 eV.", "Up to 8 eV, the mean ε₂ of the transitions between bands has local peaks of 26 at 1.4 eV and 25 at 2.6 eV. For light polarised across c, the ε₂ of the transitions between bands is already over 1 at 0.3 eV, the lowest energy that is looked at, so no onset is given. A clear window, in which it stays under 1 just above the plasmon, is looked for only where the plasmon lies under 5 eV.", "At 633 nm, by axis, ε is 9.8 + 10i across c and −8.5 + 31i along c. Depending on the polarisation, it reflects 37% across c and 66% along c, a contrast of 28 points by the unrounded values.", "Between 0.5 and 5 eV, a small sphere of it in water absorbs with its most prominent peak at 1.64 eV, where its cross-section for each volume is 9.0 μm² per μm³ and ε is 3.7 + 9.9i for the polarisation that absorbs most. By 5 eV that cross-section has risen further, to 79. The sphere's plasmon needs ε₁ near −3.5 and a small ε₂.", "From 0.68 eV to 0.99 eV the crystal is hyperbolic: ε₁ is negative for one polarisation and positive for another, and in both larger in size than ε₂. The loss matters least at 0.90 eV, where ε is −17 + 13i across c and 27 + 22i along c. Its lower end is set by the positive ε₁, and just beyond it ε is 16 + 16i along c. Its upper end is set by the negative ε₁, and just beyond it ε is −11 + 11i across c."]}, "run_times": {"this_property": ["r²SCAN single point with independent-particle optics (5 atoms, 512 k-points, 72 bands, k·p interpolation between the k-points): 47 s on 4 vCPUs (AMD EPYC)."]}}